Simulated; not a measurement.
{"material": "amorphous SiO₂/largely crystalline HfO₂ with an oxide layer of 75% Mg and 25% Y", "family": "dipole layers between amorphous silica and largely crystalline hafnia", "design": {"dopant": "Mg", "codopant": "Y", "share": 25}, "added_cations_1e14_per_cm2": {"Mg": 5.44, "Y": 1.81}, "method": "Learned potentials made this structure. NEP89 quenched the two films, and PET-MAD relaxed them, and then, with every mass set to 25 u, melted the middle of the stack at 5000 K, held it at 3200 K for 4.5 ps, cooled it to 1400 K in 9 ps and then to 100 K, and relaxed it. r²SCAN at 500 eV (PAW, Γ point, dipole correction) then relaxed it for up to 12 steps, towards 0.12 eV/Å. Atoms tagged 0 stayed where the potentials put them, and those tagged 2 moved as one body. The undoped stacks' and crystalline oxides' values were calculated beforehand in the DFT code, with the same PAW files. A threshold shift is the vacuum step of a blank, which is the same stack with a layer of HfO₂, less this stack's.", "check_against_measurements": "This method missed its check: for six elements, differences between mean shifts were 0.32 V off, where 0.25 was allowed and predicting no change gives 0.44. That supports a large change's direction, and not its size. The other quantities are unchecked. Measured with Y alone, in other stacks: −0.14 V for 0.1 nm of its oxide, and −0.22 V for 0.7 nm (Zheng et al., IEEE Transactions on Electron Devices, 2022).", "limits": "There is no silicon channel, gate metal or fixed charge, and the layer was put at the interface by hand. The potentials have no explicit long-range electrostatics. PET-MAD's energies favour large dipoles more than r²SCAN's do, so it probably exaggerates differences between layers. The slab's free faces can set its gap. The melt's height is fixed by an assumed volume for each oxide, which the added thickness mostly repeats.", "note": "This is one small glass. Its step scatters from glass to glass by 0.6 to 1.2 V, depending on the layer, so only the mean of many is a prediction. A state's shares are as the DFT code divides it among the atoms, and another division would give other shares.", "zero_of_the_shifts": "The blank only adds HfO₂ to HfO₂, which should shift nothing, yet its vacuum step lies 0.26 ± 0.05 V from that of the stack with no layer, for an unknown cause. So the zero of these shifts is unsure by about that much, and those from the blank were mostly more negative than the measured ones.", "threshold_shift_of_all_cells_V": {"mean": -0.3, "standard_error": 0.068, "cells": 128, "mean_from_the_stack_with_no_layer": -0.035}, "r2SCAN": {"vacuum_step_hafnia_less_silica_eV": 1.446, "slab_gap_eV": 2.646, "highest_filled_state_shares": {"O": 0.95, "Si": 0.0, "Hf": 0.04, "Mg": 0.0, "Y": 0.0}, "lowest_empty_state_shares": {"O": 0.67, "Si": 0.32, "Hf": 0.0, "Mg": 0.01, "Y": 0.0}, "threshold_shift_V": -3.068, "largest_force_left_eV_per_angstrom": 0.446, "dopants": {"Mg": {"effective_coordination_number": 4.41, "oxygen_bond_angstrom": 2.017, "share_of_its_oxygens_on_Si": 0.5, "share_of_its_oxygens_on_Hf": 0.64}, "Y": {"effective_coordination_number": 4.79, "oxygen_bond_angstrom": 2.218, "share_of_its_oxygens_on_Si": 0.22, "share_of_its_oxygens_on_Hf": 0.78}}, "Si_O_Si_bridges": 42, "oxygens_on_one_Si": 11, "O_O_bonds": 0}, "structure_from_the_learned_potentials": {"cell_angstrom": [10.5, 10.5, 28.0], "elements": "O Si O Si O O O Si Si Si Si O O O O O O O Si O O O O O O O O Si Si O O O Si Si Si Si O O O O O Si O Si Si O O Si O O O Si Si Si O O Si O O O O O O O O O O Si Si O O Si O O O O Hf O Hf O Hf O O O O O O O Hf O O O O Hf O Hf Hf Hf Hf Hf O O O O O O O O Hf Hf O O O O O O O O Hf Hf O O Hf O Hf O O Hf O Hf O Hf O O Hf O Hf O Hf Hf O Hf O O O Mg Mg O O O Y Mg Mg O Mg O O Y O Mg O", "tags": "11100011011101111000110011011101001011001111000111100000000100000100000112211211111112122112122122112222121111211122211212222222211211212212112211111111111111111", "positions_angstrom": [[5.962, 4.071, 11.73], [2.919, 2.162, 12.342], [6.148, 2.86, 9.368], [8.991, 2.382, 6.408], [5.299, 9.043, 7.307], [9.316, 6.219, 5.322], [1.744, 1.17, 12.893], [7.898, 0.647, 11.784], [4.609, 7.704, 7.89], [2.24, 5.039, 11.424], [5.554, 0.955, 13.693], [3.034, 1.804, 10.709], [9.418, 9.768, 7.669], [8.571, 1.605, 12.849], [7.018, 5.404, 9.695], [0.841, 5.69, 11.788], [4.509, 4.9, 9.541], [3.86, 3.095, 8.195], [1.38, 1.75, 6.767], [6.755, 5.609, 5.314], [3.345, 8.84, 11.555], [4.512, 7.679, 9.496], [10.026, 8.776, 5.321], [5.055, 3.831, 6.056], [6.427, 2.051, 14.499], [8.085, 1.407, 10.338], [8.08, 2.36, 7.762], [4.253, 7.618, 11.135], [9.722, 5.617, 11.525], [9.094, 7.103, 11.793], [10.437, 7.407, 7.52], [6.34, 0.432, 12.304], [5.292, 5.45, 5.988], [2.692, 6.386, 6.339], [3.047, 1.419, 9.2], [8.342, 5.941, 8.948], [5.613, 7.411, 11.98], [9.57, 5.439, 9.885], [0.071, 2.704, 6.68], [8.96, 0.892, 5.703], [2.057, 4.371, 9.909], [1.473, 0.812, 14.566], [9.113, 4.546, 12.525], [9.669, 8.592, 11.504], [9.948, 10.167, 6.171], [8.339, 5.241, 7.507], [8.464, 3.611, 5.489], [7.268, 1.739, 9.012], [8.451, 9.648, 11.534], [0.235, 8.898, 12.682], [5.247, 10.096, 14.492], [4.161, 2.634, 6.673], [5.199, 0.071, 7.822], [8.218, 5.172, 5.888], [0.951, 0.298, 6.169], [2.693, 2.35, 6.001], [10.4, 7.28, 5.889], [2.547, 5.174, 7.432], [3.906, 0.121, 8.8], [10.296, 8.662, 9.963], [8.208, 7.57, 8.788], [5.4, 6.366, 7.355], [3.919, 6.022, 5.305], [6.625, 0.3, 8.53], [1.715, 1.569, 8.33], [4.248, 1.773, 13.111], [4.995, 1.237, 6.696], [9.597, 8.398, 8.519], [3.162, 4.442, 8.76], [3.12, 7.67, 7.233], [1.366, 6.71, 5.487], [5.936, 4.308, 10.15], [5.27, 2.989, 19.123], [1.796, 9.92, 22.691], [1.797, 6.422, 22.695], [8.687, 2.968, 15.352], [4.055, 4.6, 18.43], [1.794, 2.919, 22.692], [6.686, 9.931, 17.387], [0.113, 6.474, 18.879], [4.262, 1.23, 18.601], [2.579, 8.045, 16.835], [1.853, 2.162, 15.342], [5.331, 6.422, 18.973], [5.244, 8.329, 17.071], [4.201, 4.672, 20.682], [8.081, 9.954, 18.834], [9.45, 4.677, 20.68], [2.947, 8.17, 22.267], [5.428, 9.931, 19.061], [0.072, 9.835, 19.094], [9.454, 8.169, 20.682], [0.426, 1.143, 17.278], [2.943, 1.17, 22.264], [6.722, 1.172, 20.878], [1.444, 6.416, 17.274], [0.361, 9.92, 21.162], [5.612, 6.421, 21.166], [3.877, 8.235, 18.54], [9.211, 8.204, 18.547], [9.447, 1.176, 20.679], [1.476, 4.672, 20.877], [9.487, 9.924, 22.63], [9.485, 2.924, 22.631], [7.938, 4.99, 16.825], [9.489, 6.421, 22.637], [7.003, 4.94, 14.237], [2.569, 4.772, 16.879], [9.958, 8.656, 14.802], [9.194, 4.672, 18.508], [6.726, 4.673, 20.876], [0.094, 3.031, 18.986], [5.585, 1.237, 17.09], [2.831, 6.415, 18.767], [4.197, 1.171, 20.681], [7.048, 6.421, 22.694], [4.238, 9.922, 22.639], [2.998, 10.113, 18.354], [7.048, 2.921, 16.514], [8.193, 1.172, 22.263], [5.035, 7.329, 14.59], [4.238, 6.419, 22.635], [8.197, 8.171, 22.266], [1.481, 8.171, 20.876], [2.943, 4.669, 22.266], [7.045, 2.923, 22.693], [6.728, 8.17, 20.877], [5.608, 2.923, 21.165], [7.047, 9.92, 22.692], [9.343, 1.13, 18.489], [5.469, 4.622, 16.988], [5.609, 9.92, 21.166], [8.118, 2.877, 18.296], [8.084, 0.815, 16.691], [0.358, 2.922, 21.162], [8.043, 6.409, 18.862], [8.195, 4.672, 22.265], [1.472, 1.171, 20.875], [1.295, 3.005, 17.137], [0.36, 6.422, 21.166], [2.895, 2.72, 18.296], [6.59, 6.451, 17.396], [4.203, 8.177, 20.684], [4.235, 2.921, 22.634], [10.436, 6.756, 14.829], [7.505, 3.388, 13.038], [6.301, 8.581, 13.604], [8.139, 9.053, 14.358], [3.414, 6.155, 11.584], [10.417, 8.453, 16.871], [5.21, 5.632, 13.418], [1.272, 9.816, 17.502], [8.679, 1.091, 14.761], [0.038, 4.683, 16.913], [3.968, 8.755, 15.426], [2.353, 9.93, 14.678], [2.656, 3.772, 12.4], [9.114, 5.046, 14.876], [7.748, 8.138, 17.033], [2.069, 9.494, 12.712], [10.463, 0.258, 14.738]]}, "structure_after_r2SCAN": {"cell_angstrom": [10.5, 10.5, 28.0], "elements": "O Si O Si O O O Si Si Si Si O O O O O O O Si O O O O O O O O Si Si O O O Si Si Si Si O O O O O Si O Si Si O O Si O O O Si Si Si O O Si O O O O O O O O O O Si Si O O Si O O O O Hf O Hf O Hf O O O O O O O Hf O O O O Hf O Hf Hf Hf Hf Hf O O O O O O O O Hf Hf O O O O O O O O Hf Hf O O Hf O Hf O O Hf O Hf O Hf O O Hf O Hf O Hf Hf O Hf O O O Mg Mg O O O Y Mg Mg O Mg O O Y O Mg O", "tags": "11100011011101111000110011011101001011001111000111100000000100000100000112211211111112122112122122112222121111211122211212222222211211212212112211111111111111111", "positions_angstrom": [[5.831, 4.14, 11.72], [2.868, 2.296, 12.228], [6.148, 2.87, 9.372], [8.991, 2.382, 6.408], [5.299, 9.043, 7.307], [9.316, 6.219, 5.322], [1.527, 1.482, 12.67], [7.929, 0.789, 11.808], [4.609, 7.704, 7.89], [2.19, 5.116, 11.363], [5.528, 1.131, 13.533], [3.028, 1.943, 10.615], [9.418, 9.768, 7.669], [8.573, 1.673, 12.951], [7.02, 5.405, 9.693], [0.772, 5.651, 11.8], [4.499, 4.923, 9.508], [3.86, 3.095, 8.195], [1.38, 1.75, 6.767], [6.755, 5.609, 5.314], [3.255, 8.965, 11.356], [4.564, 7.692, 9.49], [10.026, 8.776, 5.321], [5.055, 3.831, 6.056], [6.094, 2.471, 14.186], [8.162, 1.48, 10.326], [8.08, 2.36, 7.762], [4.173, 7.712, 11.098], [9.68, 5.681, 11.446], [9.129, 7.201, 11.601], [10.437, 7.407, 7.52], [6.33, 0.67, 12.146], [5.292, 5.45, 5.988], [2.692, 6.386, 6.339], [3.078, 1.452, 9.152], [8.342, 5.941, 8.948], [5.406, 7.52, 12.114], [9.604, 5.434, 9.816], [0.071, 2.704, 6.68], [8.96, 0.892, 5.703], [2.017, 4.422, 9.868], [1.455, 1.056, 14.36], [8.902, 4.76, 12.454], [9.66, 8.705, 11.423], [9.948, 10.167, 6.171], [8.339, 5.241, 7.507], [8.464, 3.611, 5.489], [7.274, 1.75, 9.027], [8.446, 9.754, 11.592], [0.277, 9.03, 12.524], [5.488, 10.285, 14.453], [4.161, 2.634, 6.673], [5.199, 0.071, 7.822], [8.218, 5.172, 5.888], [0.951, 0.298, 6.169], [2.693, 2.35, 6.001], [10.4, 7.28, 5.889], [2.547, 5.174, 7.432], [3.906, 0.121, 8.8], [10.308, 8.792, 9.905], [8.208, 7.57, 8.788], [5.4, 6.366, 7.355], [3.919, 6.022, 5.305], [6.625, 0.3, 8.53], [1.715, 1.569, 8.33], [4.072, 1.605, 12.941], [4.995, 1.237, 6.696], [9.597, 8.398, 8.519], [3.162, 4.442, 8.76], [3.12, 7.67, 7.233], [1.366, 6.71, 5.487], [5.912, 4.327, 10.157], [4.689, 3.596, 18.697], [1.188, 10.546, 22.269], [1.188, 7.048, 22.273], [8.43, 3.559, 14.993], [3.531, 5.189, 18.029], [1.186, 3.546, 22.27], [6.087, 10.575, 16.938], [-0.488, 7.041, 18.514], [3.693, 1.836, 18.174], [2.064, 8.571, 16.38], [1.696, 2.392, 15.188], [4.762, 6.944, 18.48], [4.674, 8.962, 16.798], [3.593, 5.298, 20.26], [7.444, 10.565, 18.435], [8.842, 5.304, 20.259], [2.338, 8.797, 21.845], [4.807, 10.594, 18.642], [-0.553, 10.506, 18.644], [8.846, 8.796, 20.26], [-0.374, 1.809, 16.705], [2.335, 1.796, 21.842], [6.113, 1.799, 20.456], [0.898, 6.949, 16.915], [-0.248, 10.546, 20.74], [5.003, 7.048, 20.744], [3.23, 8.872, 18.164], [8.553, 8.793, 18.161], [8.839, 1.803, 20.257], [0.868, 5.298, 20.455], [8.879, 10.55, 22.208], [8.877, 3.551, 22.21], [7.433, 5.653, 16.425], [8.88, 7.048, 22.215], [6.639, 5.04, 14.156], [2.035, 5.286, 16.531], [9.952, 8.742, 14.565], [8.602, 5.33, 18.139], [6.117, 5.299, 20.454], [-0.474, 3.591, 18.582], [5.026, 1.882, 16.651], [2.272, 7.023, 18.396], [3.589, 1.798, 20.26], [6.44, 7.048, 22.273], [3.63, 10.549, 22.217], [2.358, 10.736, 17.884], [6.567, 3.558, 16.016], [7.584, 1.798, 21.841], [5.056, 7.441, 14.804], [3.63, 7.046, 22.213], [7.589, 8.797, 21.844], [0.872, 8.797, 20.454], [2.335, 5.296, 21.844], [6.436, 3.55, 22.271], [6.12, 8.796, 20.456], [4.999, 3.549, 20.743], [6.438, 10.547, 22.27], [8.672, 1.752, 18.129], [4.926, 5.108, 16.47], [5.0, 10.547, 20.744], [7.53, 3.519, 17.862], [7.561, 1.406, 16.287], [-0.25, 3.548, 20.74], [7.443, 7.065, 18.421], [7.587, 5.298, 21.843], [0.864, 1.797, 20.453], [0.752, 3.563, 16.833], [-0.248, 7.049, 20.744], [2.275, 3.293, 18.02], [5.954, 7.07, 16.851], [3.594, 8.804, 20.262], [3.626, 3.548, 22.212], [10.757, 7.008, 14.755], [7.441, 3.535, 13.072], [6.321, 8.524, 13.702], [8.223, 8.027, 14.075], [3.284, 6.291, 11.478], [9.918, 8.853, 16.57], [4.88, 5.688, 13.527], [0.608, 10.474, 17.086], [9.04, 1.724, 14.968], [-0.504, 5.245, 16.585], [3.68, 9.004, 15.151], [2.476, 10.284, 14.258], [2.743, 3.912, 12.341], [8.773, 5.704, 14.664], [7.157, 8.798, 16.569], [2.018, 9.84, 12.405], [10.511, 0.338, 14.634]]}, "run_times": ["melt and quench of 2 cells with the learned potential PET-MAD, 64 runs (161 atoms): 2,203 to 5,291 s each on 4 vCPUs (AMD EPYC, Intel Xeon).", "r²SCAN relaxation, 128 runs (161 atoms): 107 to 1,640 s each on 16 vCPUs (AMD EPYC, Intel Xeon).", "HSE06 single point, 4 runs (161 atoms): 355 to 599 s each on 16 vCPUs (AMD EPYC)."]}